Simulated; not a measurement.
{"formula": "Y3Au4Al7", "space_group": "C2/m", "property": "plasma frequency and Fermi velocity", "method": {"name": "r²SCAN", "program": "The DFT code and BoltzTraP2 26.3.1", "known_error": "In our tests on 28 metals, its plasma frequencies missed the measured ones by 13% in the median and were mostly too high, most of all in the magnets Fe and FeSn, at 1.7 and 2.6 times the measured."}, "notes": ["BoltzTraP2 interpolated the bands from 1566 irreducible k-points. The sums over the Fermi surface are at 300 K, without spin–orbit coupling. The plasma frequency is Drude's, unscreened. All electrons are taken to have one mean free path λ, which isn't calculated. Correlations that make electrons heavier are left out."], "values": {"plasma_frequency_eV": 3.63, "rms_fermi_velocity_1e5_m_per_s": 6.02, "resistivity_times_mean_free_path_1e-16_ohm_m2": 23.6, "lowest_plasma_frequency_eV": 2.59, "highest_plasma_frequency_eV": 4.59, "resistivity_times_mean_free_path_along_best_axis_1e-16_ohm_m2": 14.9, "resistivity_times_mean_free_path_along_worst_axis_1e-16_ohm_m2": 44.4}, "structure": {"cell": {"a": 15.971, "b": 4.275, "c": 9.713, "beta": 126.58}, "sites": [["Y", "2a", 0, 0, 0], ["Y", "4i", 0.3113, 0, 0.3126], ["Au", "4i", 0.1257, 0, 0.8484], ["Au", "4i", 0.3448, 0, 0.7253], ["Al", "2c", 0, 0, 0.5], ["Al", "4i", 0.153, 0, 0.4243], ["Al", "4i", 0.3242, 0, 0.9689], ["Al", "4i", 0.4972, 0, 0.7051]], "relaxed_in": "r²SCAN", "starting_structure": "a calculated one from the Alexandria database"}, "ground_state": {"method": "r²SCAN", "program": "dft", "energy_above_hull_meV_per_atom": 0, "magnetic_order": "none"}, "notes_on_the_results": {"notes": ["The plasma frequency is 4.59 eV along b, 3.43 at 7° from c and 2.59 at 7° from the normal to the bc plane, with a root mean square of 3.63. On their own k-mesh, these sums have 0.26 states per eV and atom at the Fermi level.", "The resistivity times λ is 14.9 × 10⁻¹⁶ Ω m² along b, 26.5 at 9° from c and 44.4 at 9° from the normal to the bc plane, with a harmonic mean of 23.6."]}, "run_times": {"this_property": ["r²SCAN single point with band energies, 8 runs (14 atoms, 160 k-points): from 13 s (bands at 85 k-points) to 32 s (bands at 783 k-points) on 16 vCPUs (AMD EPYC), summing to 3.1 min.", "BoltzTraP2, band interpolation and Boltzmann transport, 4 runs (14 atoms): from 3 s (7 bands, 85 irreducible k-points) to 15 s (8 bands, 1,566 irreducible k-points) on 4 vCPUs (AMD EPYC), summing to 27 s.", "Together these used 51 vCPU-minutes."]}}